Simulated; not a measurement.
{"formula": "C13H13BrN2O4", "space_group": "P-1", "property": "Bader charges", "method": {"name": "r²SCAN+rVV10, with Bader's analysis of the density", "program": "our DFT code", "known_error": "In our tests on over 100 crystals, our DFT code's and VASP's mean charges of an element differed by 0.01 e in the median, and by about 0.3 e at most, in perchlorates, where our DFT code's match a calculation with all the electrons."}, "notes": ["Sites are numbered by element in the order of the structure's list, and are given only where an element's atoms differ by 0.05 e or more.", "A Bader charge is not an oxidation state: in a salt it's usually smaller, and in an alloy it also counts how the atoms share the space.", "Our own script averages the atoms' charges, and gives any maximum of the density on a bond between two like atoms of a non-metal or metalloid to those atoms.", "The remaining notes are on the crystal's structure and ground state.", "In a crystal of molecules, the gap in r²SCAN+rVV10 was typically 35 to 45% narrower than by G₀W₀ in our tests."], "structure": {"cell": {"a": 8.475, "b": 9.09, "c": 9.323, "alpha": 79.12, "beta": 64.31, "gamma": 77.49}, "sites": [["C", "2i", 0.0281, 0.2192, 0.192], ["C", "2i", 0.1292, 0.3181, 0.8959], ["C", "2i", 0.1378, 0.3135, 0.0427], ["C", "2i", 0.1482, 0.1069, 0.2573], ["C", "2i", 0.17, 0.1217, 0.3884], ["C", "2i", 0.2227, 0.4129, 0.7646], ["C", "2i", 0.2467, 0.4015, 0.0557], ["C", "2i", 0.247, 0.973, 0.1733], ["C", "2i", 0.298, 0.0183, 0.4459], ["C", "2i", 0.3261, 0.5014, 0.7823], ["C", "2i", 0.3421, 0.4952, 0.9255], ["C", "2i", 0.3944, 0.8746, 0.209], ["C", "2i", 0.4552, 0.9491, 0.3051], ["H", "2i", 0.0168, 0.944, 0.8824], ["H", "2i", 0.0545, 0.7033, 0.7178], ["H", "2i", 0.0477, 0.2487, 0.8835], ["H", "2i", 0.2167, 0.418, 0.6501], ["H", "2i", 0.2267, 0.8043, 0.9358], ["H", "2i", 0.2307, 0.9299, 0.5357], ["H", "2i", 0.2556, 0.3973, 0.1691], ["H", "2i", 0.3425, 0.0816, 0.506], ["H", "2i", 0.3481, 0.7676, 0.274], ["H", "2i", 0.4232, 0.5668, 0.9342], ["H", "2i", 0.459, 0.1354, 0.6506], ["H", "2i", 0.5031, 0.8446, 0.0957], ["H", "2i", 0.469, 0.9614, 0.7713], ["O", "2i", 0.0911, 0.8524, 0.8316], ["O", "2i", 0.2843, 0.8099, 0.006], ["O", "2i", 0.3708, 0.6368, 0.5365], ["O", "2i", 0.4705, 0.3326, 0.3444], ["N", "2i", 0.1921, 0.9421, 0.0746], ["N", "2i", 0.4158, 0.6086, 0.6489], ["Br", "2i", 0.0328, 0.2826, 0.5169]], "relaxed_in": "r²SCAN+rVV10", "starting_structure": "a measured one from the Crystallography Open Database"}, "values": {"mean_charges_e": {"C": 0.11, "H": 0.15, "O": -0.74, "N": -0.17, "Br": -0.08}, "charges_of_unlike_sites_e": {"C1": 0.55, "C2": 0.0, "C3": -0.03, "C4": 0.03, "C5": -0.12, "C6": 0.01, "C7": -0.02, "C8": 0.65, "C9": 0.04, "C10": 0.22, "C11": 0.01, "C12": 0.02, "C13": 0.03, "H1": 0.61, "H2": 0.08, "H3": 0.08, "H4": 0.12, "H5": 0.63, "H6": 0.06, "H7": 0.08, "H8": 0.05, "H9": 0.06, "H10": 0.12, "H11": 0.03, "H12": 0.05, "H13": 0.03, "O1": -1.18, "O2": -0.78, "O3": -0.5, "O4": -0.49, "N1": -0.7, "N2": 0.36}, "mean_basin_volumes_Å3": {"C": 9.2, "H": 5.4, "O": 15.6, "N": 10.2, "Br": 35.3}}, "ground_state": {"method": "r²SCAN+rVV10", "program": "our DFT code", "energy_above_hull_meV_per_atom": 396, "magnetic_order": "none"}, "notes_on_the_results": {"notes": ["The basins leave out 2% of the cell, where the density is under 0.001 electrons per bohr³.", "The remaining notes are on the crystal's structure and ground state.", "Its volume ends 6% smaller than in the measured structure from which it began. The calculation leaves out thermal and zero-point expansion."]}, "run_times": {"this_property": ["Our DFT code, r²SCAN+rVV10 single point with Bader charges (66 atoms, 80 k-points): 32 s on 16 vCPUs (AMD EPYC)."]}}